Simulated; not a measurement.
{"formula": "Ca2ZnAsP", "space_group": "Cmc2_1", "property": "large polarons", "method": {"name": "r²SCAN, by Fröhlich's model and Feynman's solution of it, from the band masses, the Born charges and the vibrations at Γ", "program": "dft", "known_error": "In our tests on six simple semiconductors and halides, the electrons' coupling lay within 20% of the value that follows from measurements in five (listed by Devreese, arXiv:cond-mat/0004497) and was half of it in CuCl (whose measured phonon we took from memory), and holes, edges of d or f bands and compounds of Pb, Bi or Po weren't tested."}, "notes": ["Spin–orbit coupling is left out. Where an edge is made of the levels of As, other than s levels, it can change that carrier's mass severalfold, and the other values change with the mass.", "Masses are in electron masses, at the polar phonons' energy from each band edge, and α is the Fröhlich coupling. The model leaves out short-range forces, which can trap a carrier whatever its α.", "Here k is in the reciprocal vectors of the cell that is given.", "The remaining notes are on the crystal's structure and ground state.", "The gap in r²SCAN is typically 20 to 30% too narrow, by our tests."], "caution": "Some of these results are doubtful; see the notes after them.", "values": {"electron_frohlich_coupling": 0.727, "electron_polaron_binding_meV": 24, "electron_polaron_mass_m_e": 0.41, "hole_frohlich_coupling": 0.787, "hole_polaron_binding_meV": 26, "hole_polaron_mass_m_e": 0.51, "mean_longitudinal_polar_phonon_meV": 33}, "structure": {"cell": {"a": 4.108, "b": 15.558, "c": 7.16}, "sites": [["Ca", "4a", 0, 0.0335, 0], ["Ca", "4a", 0, 0.2079, 0.3452], ["Zn", "4a", 0, 0.4044, 0.1561], ["As", "4a", 0, 0.4347, 0.7932], ["P", "4a", 0, 0.169, 0.7381]], "relaxed_in": "r²SCAN", "starting_structure": "a calculated one from the Open Quantum Materials Database"}, "ground_state": {"method": "r²SCAN", "program": "dft", "energy_above_hull_meV_per_atom": 0, "magnetic_order": "none"}, "notes_on_the_results": {"notes": ["ε∞ is 8.79 and ε₀ is 16.1, and 1/ε∞ − 1/ε₀, as a mean over directions, is 0.0514. The longitudinal polar modes that screen most lie between 22 and 40 meV.", "Electrons, at the zone-boundary point k = (0, 1, 0): the conductivity mass is 0.34, and α uses ⟨√m⟩² = 0.46. Summed over the polar modes, α is 0.73, and with a mean phonon of 33 meV the length √(ħ/2mω) is 15.9 Å. The polaron is bound by 24.1 meV, and its mass is 0.41. With the band's anisotropy, the coupling is taken to add to the polaron's mass as α = 0.95 would in a round band. By direction and band, the masses run from about 0.15 to 1.2 or more, so one mass stands for them only roughly.", "Holes, at Γ: the conductivity mass is 0.43, and α uses ⟨√m⟩² = 0.54. Summed over the polar modes, α is 0.79, and with a mean phonon of 33 meV the length √(ħ/2mω) is 14.7 Å. The polaron is bound by 26.1 meV, and its mass is 0.51. With the band's anisotropy, the coupling is taken to add to the polaron's mass as α = 1.01 would in a round band. By direction and band, the masses run from about 0.18 to 1.2 or more, so one mass stands for them only roughly.", "With so narrow a calculated gap, ε∞ and a light band's mass can be far off, and the polarons' values with them."]}, "run_times": {"this_property": ["r²SCAN DFPT Γ-point phonons, permittivity and Born charges with their ground state (10 atoms, 144 k-points, further k-points of its own for the field's response): 68 s on 16 vCPUs (AMD EPYC).", "r²SCAN single point with band energies, 2 runs (10 atoms, 48 k-points, bands at 56 k-points): 23 s each on 4 vCPUs (AMD EPYC).", "Together these used 21 vCPU-minutes."]}}